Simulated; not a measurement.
{"formula": "SrRuF6", "space_group": "P-1", "property": "Bader charges", "method": {"name": "r²SCAN, with Bader's analysis of the density", "program": "our DFT code", "known_error": "In our tests on over 100 crystals, our DFT code's and VASP's mean charges of an element differed by 0.01 e in the median, and by about 0.3 e at most, in perchlorates, where our DFT code's match a calculation with all the electrons."}, "notes": ["A Bader charge is not an oxidation state: in a salt it's usually smaller, and in an alloy it also counts how the atoms share the space.", "Our own script averages the atoms' charges, and gives any maximum of the density on a bond between two like atoms of a non-metal or metalloid to those atoms.", "The remaining notes are on the crystal's structure and ground state.", "r²SCAN can choose the wrong magnetic order, or give one to a crystal that really has none."], "caution": "The crystal's structure or ground state is in some doubt; see the notes after the results.", "values": {"mean_charges_e": {"Sr": 1.78, "Ru": 2.21, "F": -0.66}, "mean_basin_volumes_Å3": {"Sr": 16.6, "Ru": 10.4, "F": 12.6}}, "structure": {"cell": {"a": 4.637, "b": 4.672, "c": 4.894, "alpha": 97.51, "beta": 97.85, "gamma": 98.33}, "sites": [["Sr", "1a", 0, 0, 0], ["Ru", "1h", 0.5, 0.5, 0.5], ["F", "2i", 0.1634, 0.2628, 0.573], ["F", "2i", 0.2541, 0.5612, 0.1649], ["F", "2i", 0.4369, 0.8401, 0.7456]], "relaxed_in": "r²SCAN", "starting_structure": "a calculated one, made by putting other elements into a structure from the Materials Project or the Crystallography Open Database and relaxing it with the learned potential PET-OMat"}, "ground_state": {"method": "r²SCAN", "program": "our DFT code", "energy_above_hull_meV_per_atom": 0, "magnetic_order": "antiferromagnetic", "kind_of_order_is_decided_in_this_method": false}, "notes_on_the_results": {"notes": ["The remaining notes are on the crystal's structure and ground state.", "The crystal's relaxation began in space group R-3 with 8 atoms in the primitive cell, and didn't keep that symmetry.", "The magnetic order is undecided, since the lowest states are too close to rank with confidence.", "Without a U, the gap in r²SCAN of a compound with moments on an open d shell can be several times too narrow.", "The ground state leaves out spin–orbit coupling, which is strong on Ru, and can change or remove the moments, and with them the order and any gap."]}, "run_times": {"this_property": ["Our DFT code, r²SCAN single point with Bader charges (16 atoms, 216 k-points, spin-polarised): 33 s on 16 vCPUs (AMD EPYC)."]}}